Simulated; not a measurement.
{"formula": "KRhPu2S4", "space_group": "Cmcm", "property": "relaxed structure and formation energy", "method": {"name": "r²SCAN", "program": "dft", "known_error": "On compounds of Pa to Cm in our tests, with or without rVV10, it missed over 50 measured formation enthalpies by 0.07 to 0.08 eV per atom and 147 volumes by 2.2% on average."}, "notes": ["A learned potential took the relaxation's first steps, and DFT finished it. No distortion of lower symmetry was looked for, except any that an order of spins or orbitals brings, so the crystal may be unstable against one.", "The values with spin–orbit coupling rest on a further run, with no atom moved and the spins started along c. All the others leave it out. With Pa to Cm we haven't tested the coupling's effect on the formation energy against measurement, and it can differ much between functionals and between programs.", "The hull is built from a list of measured and predicted phases of these elements, in the same method. Most of those were relaxed by a learned potential and then loosely by DFT, which in a few left the potential's cell as it was.", "In our tests the cohesive energies of 22 transition metals missed by 0.4 eV per atom on average, and a compound carries its elements' errors in proportion.", "In our tests the cohesive energies of Th to Cm missed by up to 1 eV per atom.", "The density takes Pu's mass number as 244.", "The states at the Fermi level are averaged over about 0.1 eV.", "A label such as S1 counts that element's sites, in the structure's order.", "The formation energy is relative to bcc K, fcc Rh, distorted δ-Pu (not its usual form, antiferromagnetic in r²SCAN, unlike the real metal) and orthorhombic S₈.", "Our list of phases has no other structure of this formula, so none was compared.", "A partly filled 5f shell has several states in r²SCAN, and a calculation can end in one that is up to 0.1 eV per atom above the lowest, with another gap and another ranking of the magnetic orders. In our tests, r²SCAN's volumes for metals with moments on plutonium ran from 6% too small to 10% too large.", "The moments on plutonium are the spins alone, without the orbital moment, which opposes the spin and is usually as large or larger. The real moments on plutonium, and their order, may be quite different, and in many such metals they vanish. With five 5f electrons plutonium's real moment is about 1 μB at most, and with six it is zero, so a larger spin here doesn't mean a larger real moment.", "Plutonium has no stable isotope, so this crystal is radioactive.", "DFT can miss strong correlation in the 5f bands of plutonium, so the real states at the Fermi level may be quite different.", "r²SCAN can give a metal moments that are too large, or that the real one lacks, and can choose the wrong order."], "structure": {"cell": {"a": 3.886, "b": 14.05, "c": 13.766}, "sites": [["K", "4c", 0, 0.1081, 0.25], ["Rh", "4c", 0, 0.8411, 0.25], ["Pu", "8f", 0, 0.3663, 0.062], ["S", "4a", 0, 0, 0], ["S", "4c", 0, 0.4313, 0.25], ["S", "8f", 0, 0.2652, 0.6111]], "relaxed_in": "r²SCAN", "before_relaxation": {"source": "a calculated one from the Alexandria database", "space_group": "Cmcm", "cell": {"a": 3.911, "b": 13.675, "c": 13.784}, "sites": [["K", "4c", 0, 0.1066, 0.25], ["Rh", "4c", 0, 0.8339, 0.25], ["Pu", "8f", 0, 0.3664, 0.0617], ["S", "4a", 0, 0, 0], ["S", "4c", 0, 0.4271, 0.25], ["S", "8f", 0, 0.2639, 0.6063]]}}, "values": {"formation_energy_eV_per_atom": -1.67, "energy_above_hull_meV_per_atom": 78, "cohesive_energy_eV_per_atom": 4.74, "band_gap_eV": 0.0, "states_at_fermi_level_per_eV_per_atom": 0.84, "unenhanced_sommerfeld_coefficient_mJ_per_K2_per_mol_of_atoms": 1.98, "density_g_per_cm3": 6.7, "volume_Å3_per_atom": 23.48, "magnetic_order": "antiferromagnetic", "kind_of_order_is_decided_in_this_method": true, "net_moment_μB_per_formula_unit": 0.0, "formation_energy_with_spin_orbit_eV_per_atom": -1.659, "band_gap_with_spin_orbit_eV": 0.0, "states_at_fermi_level_with_spin_orbit_per_eV_per_atom": 0.9, "dimensions_of_bonding": 3, "is_polar": false, "nearest_neighbours_Å": {"Rh–S": 2.32, "Pu–S": 2.74, "K–S": 3.15}, "neighbours": {"K": "8 S (2 at 3.15, 4 at 3.26 and 2 at 3.76 Å) and 3 Rh (1 at 3.75 and 2 at 3.81 Å)", "Rh": "4 S (2 at 2.32 and 2 at 2.43 Å) and 4 Pu at 3.26 Å [RhS₄ tetrahedron, angles 104 to 114°]", "Pu": "6 S at 2.74 to 2.83 Å and 2 Rh at 3.26 Å [PuS₆ octahedron, angles 82 to 95°]", "S1": "4 Pu at 2.83 Å and 2 K at 3.76 Å", "S2": "2 Rh at 2.32 Å (114° apart), 2 Pu at 2.74 Å and 2 K at 3.15 Å", "S3": "1 Rh at 2.43 Å, 3 Pu (2 at 2.76 and 1 at 2.77 Å) and 2 K at 3.26 Å"}, "shortest_distances_of_other_pairs_Å": {"K–K": 3.89, "Rh–Rh": 3.89, "Pu–Pu": 3.89}, "lowest_mixture_of_other_formulas": [{"formula": "KPuS2", "space_group": "R-3m", "share_of_atoms": 0.5, "formation_energy_eV_per_atom": -1.993, "structure_is_by_analogy": true}, {"formula": "Pu2S3", "space_group": "Pnma", "share_of_atoms": 0.312, "formation_energy_eV_per_atom": -2.167, "structure_is_by_analogy": true}, {"formula": "Rh17S15", "space_group": "Pm-3m", "share_of_atoms": 0.133, "formation_energy_eV_per_atom": -0.553, "structure_is_from": "the Materials Project"}, {"formula": "Rh", "share_of_atoms": 0.054}], "energy_above_that_mixture_meV_per_atom": 78}, "notes_on_the_results": {"notes": ["Through its 4 S, Rh shares edges with 4 Pu, and corners with 2 Rh (Rh–S–Rh 114°) and 2 Pu. Through its 6 S, Pu shares edges with 2 Rh and 5 Pu, and corners with 1 Rh and 3 Pu (Pu–S–Pu 141 to 180°). That count leaves out K."]}, "run_times": {"relaxation_and_ground_state": ["The learned potential PET-OMat, first guess at the structure, which DFT may not use (16 atoms): 5 s on 4 vCPUs (AMD EPYC).", "r²SCAN single point (16 atoms, 24 k-points, spin-polarised): 8.7 min on 4 vCPUs (Intel Xeon).", "r²SCAN single point, 23 runs (spin-polarised): from 25 s (16 atoms, 96 k-points, light settings) to 9.4 min (32 atoms, 48 k-points, light settings) on 16 vCPUs, summing to 60 min.", "r²SCAN relaxation, 4 runs (spin-polarised): from 4.2 min (16 atoms, 180 k-points, 7 steps) to 7.1 min (16 atoms, 324 k-points, 5 steps) on 16 vCPUs (Intel Xeon), summing to 22 min.", "r²SCAN single point with band energies (32 atoms, 162 k-points, bands at 78 k-points, spin-polarised): 4.5 min on 16 vCPUs (Intel Xeon).", "r²SCAN single point with density of states (32 atoms, 32 k-points, 256-point k-mesh for the density of states, spin-polarised): 95 s on 16 vCPUs (Intel Xeon).", "r²SCAN+SOC single point with density of states (32 atoms, 32 k-points, 256-point k-mesh for the density of states): 51 min on 16 vCPUs (Intel Xeon).", "Together these used 38 vCPU-hours."]}}